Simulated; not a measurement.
{"formula": "Sr4CaF10", "space_group": "I4/m", "property": "electric field gradients and quadrupole couplings", "method": {"name": "r²SCAN", "program": "dft", "known_error": "In our tests on 74 crystals, 83 quadrupole couplings of various elements lay typically 10% from the measured ones, and within 25% four times in five, though small ones can be far off."}, "notes": ["The gradients are for atoms at rest. Vzz is the tensor's principal value of largest size. A coupling is the size of eQVzz/h, for the isotope's tabulated quadrupole moment Q (Stone, IAEA, INDC(NDS)-0833, 2021). A site's number counts its element's sites in the structure's order.", "The remaining notes are on the crystal's structure and ground state.", "The gap of a halide in r²SCAN is typically 25 to 35% too narrow, by our tests."], "caution": "Some of these results are doubtful; see the notes after them.", "structure": {"cell": {"a": 9.046, "c": 5.725}, "sites": [["Sr", "8h", 0.2021, 0.3993, 0], ["Ca", "2a", 0, 0, 0], ["F", "4d", 0, 0.5, 0.25], ["F", "16i", 0.0975, 0.194, 0.2422]], "relaxed_in": "r²SCAN", "starting_structure": "a calculated one from the Alexandria database"}, "values": {"sites": {"Sr": {"Vzz_1e21_V_per_m2": 0.9, "asymmetry": 0.84, "isotope": "87Sr", "quadrupole_coupling_size_MHz": 6.64, "highest_NQR_line_MHz": 1.04}, "Ca": {"Vzz_1e21_V_per_m2": 0.021, "asymmetry": 0.0, "Vzz_axis": "along c", "isotope": "43Ca", "quadrupole_coupling_size_MHz": 0.021, "highest_NQR_line_MHz": 0.004}, "F1": {"Vzz_1e21_V_per_m2": -0.193, "asymmetry": 0.0}, "F2": {"Vzz_1e21_V_per_m2": 0.76, "asymmetry": 0.29}}}, "ground_state": {"method": "r²SCAN", "program": "dft", "energy_above_hull_meV_per_atom": 8, "magnetic_order": "none"}, "notes_on_the_results": {"notes": ["Where the asymmetry is near 1, Vzz's sign and axis say little."]}, "run_times": {"this_property": ["r²SCAN single point with electric field gradients (15 atoms, 160 k-points): 10 s on 4 vCPUs (AMD EPYC)."]}}